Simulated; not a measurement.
{"formula": "Li4Y3NpSe8", "space_group": "R-3m", "property": "Mössbauer parameters", "of": {"nucleus": "237Np"}, "method": {"name": "r²SCAN", "program": "dft", "known_error": "In our tests its isomer shifts missed 6 measured ones by 6 mm/s on average, of a range of 92."}, "notes": ["The parameters are for atoms at rest. They are calculated with harder PAW data than usual. Velocities are for the γ ray of 59.54 keV. The coupling is eQVzz, for the ground level's tabulated quadrupole moment Q of +3886 mb (Stone, IAEA, INDC(NDS)-0833, 2021).", "The isomer shift is against NpAl₂, from the density at the nucleus by a straight line that is fitted to the measured shifts of 6 sites. So few sites, of which only one is in a metal, make the known error itself unsure. The one of Np(VI) was missed by 16 mm/s when it was left out of the fit. We haven't compared this nucleus's calculated couplings with measured ones.", "Spin–orbit coupling is left out, which can move the gradients at and beside Np. In our tests it moved some heavy elements' by next to nothing, and Bi's in Bi₂Se₃ by over half.", "The gradients are those of the magnetic state, whose order, uneven filling of the orbitals or slight distortion can give a site a gradient or an asymmetry that the structure's symmetry forbids.", "The remaining notes are on the crystal's structure and ground state.", "A partly filled 5f shell has several states in r²SCAN, and a calculation can end in one that is up to 0.1 eV per atom above the lowest, with another gap and another ranking of the magnetic orders.", "The ground state's moments on neptunium are the spins alone, without the orbital moments that spin–orbit coupling brings. The real moments on neptunium, and their order, may be quite different, or they may vanish.", "r²SCAN puts the filled 5f levels of neptunium too high and the empty ones too low, so the real gap may be much wider than r²SCAN's.", "With spin–orbit coupling a gap in r²SCAN is usually too narrow, so it needn't be nearer the real one than the gap without.", "r²SCAN can choose the wrong magnetic order, or give one to a crystal that really has none."], "caution": "The crystal's structure or ground state is in some doubt; see the notes after the results.", "values": {"sites": {"Np": {"isomer_shift_mm_per_s": 22, "quadrupole_coupling_mm_per_s": null}}}, "structure": {"cell": {"a": 8.195, "c": 19.463}, "sites": [["Li", "3a", 0, 0, 0], ["Li", "9e", 0.5, 0, 0], ["Y", "9d", 0.5, 0, 0.5], ["Np", "3b", 0, 0, 0.5], ["Se", "6c", 0, 0, 0.2504], ["Se", "18h", 0.1635, 0.8365, 0.0822]], "relaxed_in": "r²SCAN", "starting_structure": "a calculated one from the Alexandria database"}, "ground_state": {"method": "r²SCAN", "program": "dft", "energy_above_hull_meV_per_atom": 6, "magnetic_order": "antiferromagnetic"}, "notes_on_the_results": {"notes": ["At Np the calculation gives a quadrupole coupling eQVzz of +11.61 mm/s, from Vzz = +5.93 at 52° to its shortest bond (to Se) and η = 0.33, with Vzz in 10²¹ V/m².", "No quadrupole coupling is given as a value, since the f shell may be partly filled, and this calculation can't be relied on for which of its orbitals are filled.", "No hyperfine field is given, since at Np it usually comes mostly from the 5f electrons' orbital moment, which needs spin–orbit coupling.", "The remaining notes are on the crystal's structure and ground state.", "The ground state's band edges weren't searched for again with spin–orbit coupling, so its gap with that may be too wide."]}, "run_times": {"this_property": ["r²SCAN single point with electric field gradients (32 atoms, 64 k-points, spin-polarised, 800 eV cutoff): 25 min on 16 vCPUs (Intel Xeon)."]}}